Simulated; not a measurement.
{"formula": "Sr2Ru5B4", "space_group": "Fmmm", "property": "Mössbauer parameters", "of": {"nucleus": "99Ru"}, "method": {"name": "r²SCAN", "program": "dft", "known_error": "In our tests its isomer shifts missed 11 measured ones by 0.06 mm/s on average, of a range of 1.9."}, "notes": ["The parameters are for atoms at rest. Velocities are for the γ ray of 89.4 keV. The coupling is eQVzz, for the excited level's tabulated quadrupole moment Q of +231 mb (Stone, IAEA, INDC(NDS)-0833, 2021). A site's number counts its element's sites in the structure's order.", "The hyperfine field rests on the calculated magnetic order, leaves out its orbital and dipolar parts, which can be as large, and isn't given as a value. In our tests on two oxides, with parallel spins, it was 0.9 and 2.9 times the measured one.", "The isomer shift is against Ru metal, from the density at the nucleus by a straight line that is fitted to the measured shifts of 11 sites. Four of those are complex ions, which we calculated in salts of our own choice. We haven't compared this nucleus's calculated couplings with measured ones.", "The gradients are those of the magnetic state, whose order, uneven filling of the orbitals or slight distortion can give a site a gradient or an asymmetry that the structure's symmetry forbids.", "Where the asymmetry is near 1, the signs and Vzz's axis say little.", "The remaining notes are on the crystal's structure and ground state.", "r²SCAN can give a metal moments that are too large, or that the real one lacks, and can choose the wrong order."], "caution": "The crystal's structure or ground state is in some doubt; see the notes after the results.", "structure": {"cell": {"a": 5.543, "b": 10.185, "c": 11.284}, "sites": [["Sr", "8i", 0, 0, 0.3543], ["Ru", "4a", 0, 0, 0], ["Ru", "8e", 0.25, 0.25, 0], ["Ru", "8f", 0.25, 0.25, 0.25], ["B", "16m", 0, 0.1662, 0.1306]], "relaxed_in": "r²SCAN", "starting_structure": "a calculated one from the Alexandria database"}, "values": {"sites": {"Ru1": {"isomer_shift_mm_per_s": -0.26, "quadrupole_coupling_mm_per_s": -0.43, "Vzz_1e21_V_per_m2": -5.49, "asymmetry": 0.83, "Vzz_axis": "along b", "contact_hyperfine_field_T": null}, "Ru2": {"isomer_shift_mm_per_s": -0.18, "quadrupole_coupling_mm_per_s": 0.96, "Vzz_1e21_V_per_m2": 12.4, "asymmetry": 0.41, "Vzz_axis": "at 87° to its shortest bond (to B)", "contact_hyperfine_field_T": null}, "Ru3": {"isomer_shift_mm_per_s": -0.06, "quadrupole_coupling_mm_per_s": 1.05, "Vzz_1e21_V_per_m2": 13.6, "asymmetry": 0.45, "Vzz_axis": "along b", "contact_hyperfine_field_T": null}}, "mean_isomer_shift_mm_per_s": -0.15}, "ground_state": {"method": "r²SCAN", "program": "dft", "energy_above_hull_meV_per_atom": 94, "magnetic_order": "antiferromagnetic"}, "notes_on_the_results": {"notes": ["At Ru1 the calculation gives a contact hyperfine field of zero.", "At Ru2 the calculation gives a contact hyperfine field of size 15.2 T.", "At Ru3 the calculation gives a contact hyperfine field of size 2.9 T.", "By Löwdin's projections, Ru1's d orbitals hold 7.34 electrons, and dxy + dx²−y² − (dxz + dyz)/2 − dz² is +0.44, with z along the axis of Vzz; Ru2's d orbitals hold 7.15 electrons, and dxy + dx²−y² − (dxz + dyz)/2 − dz² is −0.23, with z along the axis of Vzz; Ru3's d orbitals hold 7.28 electrons, and dxy + dx²−y² − (dxz + dyz)/2 − dz² is −0.30, with z along the axis of Vzz. These counts move charge from anions to cations, so they compare only between sites with like neighbours, and to about 0.03 electron. A positive imbalance makes Vzz more positive, but uneven p orbitals, which aren't counted, often outweigh it.", "The remaining notes are on the crystal's structure and ground state.", "The ground state leaves out spin–orbit coupling, which is strong on Ru, and can change or remove the moments, and with them the order and any gap."]}, "run_times": {"this_property": ["r²SCAN single point with electric field gradients, 2 runs (22 atoms, spin-polarised): 76 s (320 k-points) and 2.3 min (800 k-points) on 16 vCPUs (AMD EPYC).", "r²SCAN single point (22 atoms, 320 k-points, spin-polarised): 93 s on 16 vCPUs (AMD EPYC).", "Together these used 81 vCPU-minutes."]}}